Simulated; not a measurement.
{"formula": "Sr4Bi2O", "space_group": "I4mm", "property": "orbital make-up of the electronic states", "method": {"name": "r²SCAN+rVV10, with Löwdin's projections of the states", "program": "our DFT code", "known_error": "In our tests on 61 crystals, our DFT code and VASP agreed within 0.05 eV on a centre and 1 point on a share nine times in ten, but another choice of orbitals often changes a share by 10 to 60% of itself, and typically moves a centre by 0.1 eV, or by 0.3 for an early metal's d and 0.7 for a metal's p."}, "notes": ["Our DFT code projects the states on free atoms' orbitals, made orthogonal by Löwdin's method, and our own script averages over energy, so counts and shares are approximate.", "A shell's centre is the mean energy of the middle 80% of its filled states, over all its element's atoms, and its marks are the means around their 10% and 90% points. Its count includes its share of the bonds, so a formally empty shell has one too.", "What a shell has below the lowest energy that is counted, as in the 2s bands of N, O and F, is left out, so its count can be short.", "Energies are from the valence-band top, and states are counted down to −12 eV, or −17 for Bi 6s. A shell may have gaps between its marks, so its centre is a mean and needn't be a level. Weight in a distant band can pull a mark far out, and the centre too.", "The shares of the highest filled and the lowest empty state are means over any states that are degenerate with them. Those within 0.3 eV can differ, since a flatter band nearby can outweigh that state.", "The rest of the states lies in shells that aren't named, such as most elements' outer s, or in no orbital, as between the atoms. Most metals' empty p shells aren't projected on, so their neighbours' counts and shares take in part of that weight.", "The empty d shell of Sr is projected on for the shares, and not for the counts.", "The d shell of Sr is wide enough to take in part of the neighbours' states, so its weight in the filled states can be too high.", "These states are calculated without spin–orbit coupling, which would split Bi 6p.", "The remaining notes are on the crystal's structure and ground state.", "Without spin–orbit coupling, the gap in r²SCAN+rVV10 of a compound of Pb, Bi or Po can be far wider than the real one, as it is in PbTe and Bi₂Te₃.", "With spin–orbit coupling a gap in r²SCAN+rVV10 is usually too narrow, so it needn't be nearer the real one than the gap without."], "structure": {"cell": {"a": 4.995, "c": 17.521}, "sites": [["Sr", "2a", 0, 0, 0], ["Sr", "2a", 0, 0, 0.3353], ["Sr", "4b", 0, 0.5, 0.1631], ["Bi", "2a", 0, 0, 0.5253], ["Bi", "2a", 0, 0, 0.8028], ["O", "2a", 0, 0, 0.1549]], "relaxed_in": "r²SCAN+rVV10", "starting_structure": "a calculated one from the Materials Project"}, "values": {"filled_shells": {"Bi 6s": {"electrons_per_atom": 1.8, "centre_eV": -9.78, "lower_mark_eV": -9.9, "upper_mark_eV": -9.7}, "Bi 6p": {"electrons_per_atom": 4.9, "centre_eV": -1.22, "lower_mark_eV": -2.1, "upper_mark_eV": -0.6}, "O 2p": {"electrons_per_atom": 5.4, "centre_eV": -3.25, "lower_mark_eV": -3.7, "upper_mark_eV": -2.4}}, "shares_within_0.3_eV_of_the_valence_band_top_percent": {"Bi 6p": 82, "Sr 4d": 13, "O 2p": 2, "the rest": 3}, "shares_within_0.3_eV_of_the_conduction_band_bottom_percent": {"Sr 4d": 88, "Bi 6p": 4, "Bi 6s": 1, "the rest": 8}, "shares_of_the_highest_filled_state_percent": {"Bi 6p": 86, "Sr 4d": 9, "O 2p": 3, "the rest": 2}, "shares_of_the_lowest_empty_state_percent": {"Sr 4d": 95, "the rest": 5}}, "ground_state": {"method": "r²SCAN+rVV10", "program": "our DFT code", "energy_above_hull_meV_per_atom": 0, "magnetic_order": "none"}, "run_times": {"this_property": ["Our DFT code, r²SCAN+rVV10 single point with density of states, 2 runs (7 atoms, 5×5×5 k-mesh, 12×12×12 k-mesh for the density of states): 25 s each on 16 vCPUs (AMD EPYC).", "Of these, the runs added for the analysis of the shells (methods run: r²SCAN+rVV10) used 6.7 vCPU-minutes.", "Of these, the runs added for the analysis of the band edges (methods run: r²SCAN+rVV10) used 6.7 vCPU-minutes.", "A calculation may also rest on runs that weren't added for it."]}}